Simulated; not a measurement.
{"formula": "NbS3", "space_group": "P-1", "property": "point defect", "of": {"defect": "Se on S's site", "site": ["S", "2i", 0.3779, 0.3764, 0.1857]}, "method": {"name": "r²SCAN+rVV10 supercell at one k-point, searched from several starting structures in PBEsol, corrected for its size, and set against HSE06's band edges", "program": "VASP 6.6.1, with our DFT code for the band edges and the permittivity, and pydefect 0.10.1 for the correction", "known_error": "This sort of defect wasn't checked systematically, but donors' levels deeper than 0.1 eV were 0.4 eV from measured ones on average, and anion vacancies' 0.6 eV; formation energies were 0.5 eV off for Schottky and Frenkel pairs, nearly all in halides, and a like calculation of neutral oxygen vacancies was 0.8 eV off."}, "notes": ["An electron that might trap itself beside it wasn't sought. Only the nearest neighbours are listed, so longer bonds may be left out."], "caution": "Some of these results are doubtful; see the notes after them.", "structure": {"cell": {"a": 4.995, "b": 6.755, "c": 9.184, "alpha": 90.07, "beta": 97.19, "gamma": 90.02}, "sites": [["Nb", "2i", 0.2137, 0.0973, 0.3447], ["Nb", "2i", 0.2166, 0.6492, 0.3537], ["S", "2i", 0.0244, 0.6229, 0.8127], ["S", "2i", 0.0352, 0.133, 0.837], ["S", "2i", 0.26, 0.3661, 0.544], ["S", "2i", 0.2651, 0.8856, 0.5633], ["S", "2i", 0.3661, 0.8678, 0.1564], ["S", "2i", 0.3779, 0.3764, 0.1857]], "relaxed_in": "r²SCAN+rVV10", "starting_structure": "a calculated one from the Materials Project"}, "values": {"host_band_gap_eV": 1.09, "stable_charges": [0], "further_charges_may_be_stable": true, "transition_levels": [], "formation_energy_with_fermi_level_at_valence_band_top_eV": {"0": 0.19, "-1": 1.7, "-2": 2.71}, "formation_energy_with_fermi_level_in_mid_gap_eV": 0.19, "growth_for_these_energies": {"favours_the_defect": "most", "chemical_potentials_from_elements_at_0_K_eV": {"Se": 0.0, "S": -0.13}, "in_equilibrium_with": ["elemental Se", "solid NbS₂ from the Materials Project"]}}, "ground_state": {"method": "r²SCAN+rVV10", "program": "our DFT code", "energy_above_hull_meV_per_atom": 21, "magnetic_order": "none"}, "notes_on_the_results": {"notes": ["Charges from +2 to −2 were calculated, in a supercell of 64 atoms whose images lie 11.4 Å apart. There, at one mean-value k-point, away from Γ, VASP relaxed 17 defect structures with PBEsol, and then, with r²SCAN+rVV10, the best at each charge that the defect held. A relaxation stops, often at its first step in the second functional, once it is predicted to gain under 4 meV more in the first or 8 meV in the second, and that gain is counted. One that runs out of steps may have up to 50 meV left. The size correction (after Kumagai and Oba) uses a static permittivity of 6.5 to 13.2 by axis. Of three sites it is on the one that is lowest at a charge of 0, by 0.05 and 0.26 eV in PBEsol. Its other charges were started only there, and on another site its levels may differ. Of the six sites that S has, only three were calculated.", "Aligned by the mean electrostatic potential, HSE06's valence-band top lies 0.36 eV below r²SCAN+rVV10's, and its conduction-band bottom 0.28 eV above r²SCAN+rVV10's, whose gap is 0.45 eV with the supercell's settings. Unless it is said below, a deep level stays put while those edges move, so its depth changes by that edge's shift.", "No negative state was found to be stable in the gap (though the crossing (0/−2) lies only 0.17 eV inside the conduction band).", "At a charge of 0, it has 1 S at 2.16 Å, where S had 1 S at 2.01 Å. At a charge of +2, it has 1 S at 2.17 Å, where S had 1 S at 2.01 Å, and lies 0.3 Å off the site.", "The following capture's numbers are only for information, and aren't settled, since the energy of one of its two charges isn't. At a charge of +2 the defect can capture an electron from the conduction-band bottom, which frees 0.57 eV. The atoms then move, by 2.3 amu^½ Å in mass-weighted distance, and give 0.29 eV to phonons, so the emission peaks at 0.28 eV. By the forces that set off that motion, the phonons' mean energy is 23 meV, and so the Huang–Rhys factor is 13. That makes the band 0.19 eV wide at half its height in the cold, and 0.30 eV at 300 K. The two states' parabolas cross 0.07 eV up, which is the classical barrier to capture without light. Any error in HSE06's gap passes into these energies. This capture is at the level (+2/+1), 0.52 eV above the valence-band top and 0.57 eV below the conduction-band bottom. That isn't among the levels above, since the state at a charge of +1 misses being stable by 0.27 eV where it comes nearest. In that state, with one unpaired electron and 85% of the atoms' spin on four Nb, it has 1 S at 2.17 Å, where S had 1 S at 2.01 Å, and lies 0.3 Å off the site.", "The charge +1 misses being stable by 0.27 eV. But its hole is taken to move with the valence-band top from r²SCAN to HSE06, which adds 0.36 eV, while those at +2 aren't, in much the same structure. So it may be stable, and its energy and levels aren't settled. Whether a charge more positive than 0 is stable isn't known, since that turns on an energy that this method can't give.", "These numbers aren't settled, and are only for information. With the Fermi level at the valence-band top, the formation energy came out at −0.31 eV at a charge of +2 and 0.21 eV at +1. Counted from the valence-band top, the runs put the level (+2/0) at 0.25 eV.", "The remaining notes are on the crystal's structure and ground state.", "The crystal lies 21 meV per atom above another structure of this formula, one from the Materials Project in space group P2_1/m.", "In r²SCAN+rVV10, a gap as narrow as this crystal's is often half the real one, or less."]}, "run_times": {"this_property": ["Our DFT code, r²SCAN single point, 2 runs (16 atoms): 10 s (36 k-points) and 17 s (128 k-points) on 4 vCPUs.", "Our DFT code, r²SCAN single point with band energies, 2 runs (16 atoms, 84 k-points): 8 s (bands at 76 k-points) and 23 s (bands at 230 k-points) on 16 vCPUs.", "Our DFT code, r²SCAN single point with band energies, 3 runs (16 atoms): from 12 s (84 k-points, bands at 30 k-points) to 19 s (84 k-points, bands at 15 k-points) on 4 vCPUs, summing to 49 s.", "Our DFT code, HSE06 single point with band energies (16 atoms, 64 k-points, bands at 5 k-points): 87 s on 32 vCPUs (AMD EPYC).", "Our DFT code, r²SCAN DFPT Γ-point phonons, permittivity and Born charges with their ground state (16 atoms, 128 k-points, further k-points of its own for the field's response): 3.3 min on 16 vCPUs (AMD EPYC).", "pydefect, finite-size charge corrections, 18 runs: 2 to 3 s each on 4 vCPUs, summing to 38 s.", "Its runs, timed or not, include those on the perfect crystal, and any on an element, but not those behind its hull of competing phases."]}}